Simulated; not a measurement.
{"formula": "GeI2", "space_group": "P-3m1", "property": "cell", "units": {"volume": "Å³ per atom", "a": "Å", "c": "Å"}, "notes": ["A calculated cell leaves out zero-point and thermal expansion, unless its method names them.", "The starting structure is a calculated one from the Materials Cloud three-dimensional crystals database, as copied in the data set Massive Atomic Diversity, with 3 atoms in the primitive cell.", "A method without structure_from relaxed the crystal itself. Its time sums all of its runs on this crystal, with any search of magnetic orders. A method with structure_from starts from that ground state, whose runs its time leaves out, and so does one with relaxed_again_from, which then relaxes the crystal by its own method. Runs on elements and free atoms, which many crystals share, are mostly left out too. Machines differ, so like runs' times can differ severalfold. K-points are counted before symmetry."], "caution": "Some of these results are doubtful; see the notes after them.", "calculated": {"the local density approximation": [{"method": "LDA", "program": "our DFT code", "values": {"volume": 32.99, "a": 4.146, "c": 6.647}, "vCPU_hours": 0.031, "longest_run": "Our DFT code, LDA relaxation (3 atoms, 450 k-points, 5 steps): 8 s on 4 vCPUs (AMD EPYC)"}], "GGAs": [{"method": "BLYP", "program": "our DFT code", "caution": "Some of these results are doubtful; see the notes after them.", "values": {"volume": 73.09, "a": 4.455, "c": 12.757}, "vCPU_hours": 0.076, "longest_run": "Our DFT code, BLYP relaxation (3 atoms, 108 k-points, 31 steps): 23 s on 4 vCPUs (AMD EPYC)"}, {"method": "PBE", "program": "VASP 6.6.1", "values": {"volume": 41.56, "a": 4.304, "c": 7.771}}, {"method": "PBE", "program": "our DFT code", "values": {"volume": 41.46, "a": 4.303, "c": 7.757}, "vCPU_hours": 0.04, "longest_run": "Our DFT code, PBE relaxation (3 atoms, 108 k-points, 8 steps): 7 s on 4 vCPUs (AMD EPYC)"}, {"method": "PBEsol", "program": "our DFT code", "values": {"volume": 35.11, "a": 4.195, "c": 6.91}, "vCPU_hours": 0.066, "longest_run": "Our DFT code, PBEsol relaxation (3 atoms, 108 k-points, 7 steps): 39 s on 4 vCPUs (Intel Xeon)"}, {"method": "PBEsol", "program": "VASP 6.6.1", "values": {"volume": 35.16, "a": 4.199, "c": 6.908}}, {"method": "revPBE", "program": "our DFT code", "caution": "Some of these results are doubtful; see the notes after them.", "values": {"volume": 52.89, "a": 4.369, "c": 9.598}, "vCPU_hours": 0.041, "longest_run": "Our DFT code, revPBE relaxation (3 atoms, 108 k-points, 18 steps): 13 s on 4 vCPUs (AMD EPYC)"}, {"method": "RPBE", "program": "our DFT code", "caution": "Some of these results are doubtful; see the notes after them.", "values": {"volume": 48.67, "a": 4.39, "c": 8.749}, "vCPU_hours": 0.043, "longest_run": "Our DFT code, RPBE relaxation (3 atoms, 108 k-points, 9 steps): 6 s on 4 vCPUs (AMD EPYC)"}], "GGAs with dispersion forces": [{"method": "BEEF-vdW", "program": "VASP 6.6.1", "values": {"volume": 40.51, "a": 4.355, "c": 7.399}}, {"method": "optB86b-vdW", "program": "VASP 6.6.1", "values": {"volume": 35.52, "a": 4.23, "c": 6.878}}, {"method": "optB88-vdW", "program": "VASP 6.6.1", "values": {"volume": 36.36, "a": 4.268, "c": 6.916}}, {"method": "PBE+D3", "program": "our DFT code", "values": {"volume": 35.1, "a": 4.215, "c": 6.846}, "vCPU_hours": 0.034, "longest_run": "Our DFT code, PBE+D3 relaxation (3 atoms, 450 k-points, 4 steps): 6 s on 4 vCPUs (AMD EPYC)"}, {"method": "rev-vdW-DF2", "program": "VASP 6.6.1", "values": {"volume": 35.7, "a": 4.24, "c": 6.878}}, {"method": "revPBE+D3", "program": "our DFT code", "values": {"volume": 34.39, "a": 4.189, "c": 6.789}, "vCPU_hours": 0.031, "longest_run": "Our DFT code, revPBE+D3 relaxation (3 atoms, 450 k-points, 4 steps): 6 s on 4 vCPUs (AMD EPYC)"}, {"method": "rVV10", "program": "VASP 6.6.1", "values": {"volume": 36.68, "a": 4.302, "c": 6.865}}, {"method": "vdW-DF-cx", "program": "VASP 6.6.1", "values": {"volume": 34.83, "a": 4.199, "c": 6.841}}, {"method": "vdW-DF2", "program": "VASP 6.6.1", "values": {"volume": 40.84, "a": 4.449, "c": 7.148}}, {"method": "vdW-DF3-opt2", "program": "VASP 6.6.1", "values": {"volume": 35.24, "a": 4.228, "c": 6.829}}], "meta-GGAs": [{"method": "LAK", "program": "VASP 6.6.1", "values": {"volume": 38.94, "a": 4.37, "c": 7.063}}, {"method": "MS2", "program": "VASP 6.6.1", "values": {"volume": 37.34, "a": 4.232, "c": 7.222}}, {"method": "OFR2", "program": "VASP 6.6.1", "values": {"volume": 35.14, "a": 4.196, "c": 6.913}}, {"method": "revTPSS", "program": "VASP 6.6.1", "caution": "Some of these results are doubtful; see the notes after them.", "values": {"volume": 46.0, "a": 4.25, "c": 8.821}}, {"method": "r²SCAN", "program": "our DFT code", "values": {"volume": 37.69, "a": 4.267, "c": 7.169}, "vCPU_hours": 0.034, "longest_run": "Our DFT code, r²SCAN relaxation (3 atoms, 450 k-points, 3 steps): 7 s on 4 vCPUs (AMD EPYC)"}, {"method": "r²SCAN", "program": "VASP 6.6.1", "values": {"volume": 37.78, "a": 4.269, "c": 7.183}}, {"method": "r²SCAN", "program": "ABINIT 10.8.3", "values": {"volume": 37.69, "a": 4.27, "c": 7.162}}, {"method": "r²SCAN+D3", "program": "our DFT code", "values": {"volume": 35.88, "a": 4.233, "c": 6.937}, "vCPU_hours": 0.04, "longest_run": "Our DFT code, r²SCAN+D3 relaxation (3 atoms, 450 k-points, 4 steps): 8 s on 4 vCPUs (AMD EPYC)"}, {"method": "r²SCAN+D4", "program": "our DFT code", "values": {"volume": 36.24, "a": 4.241, "c": 6.979}, "vCPU_hours": 0.036, "longest_run": "Our DFT code, r²SCAN+D4 relaxation (3 atoms, 450 k-points, 3 steps): 7 s on 4 vCPUs (AMD EPYC)"}, {"method": "r²SCAN+rVV10", "program": "our DFT code", "values": {"volume": 35.5, "a": 4.223, "c": 6.895}, "vCPU_hours": 0.054, "longest_run": "Our DFT code, r²SCAN+rVV10 relaxation (3 atoms, 450 k-points, 4 steps): 9 s on 4 vCPUs (Intel Xeon 6975P-C)"}, {"method": "r²SCAN-L", "program": "VASP 6.6.1", "values": {"volume": 37.97, "a": 4.277, "c": 7.189}}, {"method": "SCAN", "program": "VASP 6.6.1", "values": {"volume": 36.99, "a": 4.25, "c": 7.093}}], "hybrid functionals": [{"method": "B3LYP", "program": "our DFT code", "caution": "Some of these results are doubtful; see the notes after them.", "values": {"volume": 63.8, "a": 4.405, "c": 11.391}, "vCPU_hours": 0.39, "longest_run": "Our DFT code, B3LYP relaxation (3 atoms, 75 k-points, 21 steps): 58 s on 16 vCPUs (AMD EPYC)"}, {"method": "HSE06", "program": "our DFT code", "values": {"volume": 39.76, "a": 4.275, "c": 7.538}, "vCPU_hours": 0.26, "longest_run": "Our DFT code, HSE06 relaxation (3 atoms, 75 k-points, 9 steps): 22 s on 16 vCPUs (AMD EPYC)"}, {"method": "HSE06", "program": "VASP 6.6.1", "values": {"volume": 40.65, "a": 4.275, "c": 7.704}}, {"method": "HSE06+D3", "program": "our DFT code", "values": {"volume": 33.79, "a": 4.175, "c": 6.716}, "vCPU_hours": 0.19, "longest_run": "Our DFT code, HSE06+D3 relaxation (3 atoms, 75 k-points, 6 steps): 25 s on 16 vCPUs (AMD EPYC)"}, {"method": "HSEsol", "program": "our DFT code", "values": {"volume": 35.49, "a": 4.205, "c": 6.953}, "vCPU_hours": 0.35, "longest_run": "Our DFT code, HSEsol relaxation (3 atoms, 75 k-points, 7 steps): 46 s on 16 vCPUs (AMD EPYC)"}, {"method": "PBE0", "program": "our DFT code", "values": {"volume": 39.95, "a": 4.277, "c": 7.567}, "vCPU_hours": 0.2, "longest_run": "Our DFT code, PBE0 relaxation (3 atoms, 75 k-points, 5 steps): 23 s on 16 vCPUs (AMD EPYC)"}, {"method": "r²SCAN0", "program": "our DFT code", "values": {"volume": 37.45, "a": 4.259, "c": 7.152}, "vCPU_hours": 0.14, "longest_run": "Our DFT code, r²SCAN0 relaxation (3 atoms, 75 k-points, 4 steps): 12 s on 16 vCPUs (AMD EPYC)"}, {"method": "r²SCANh", "program": "our DFT code", "values": {"volume": 37.59, "a": 4.264, "c": 7.16}, "vCPU_hours": 0.17, "longest_run": "Our DFT code, r²SCANh relaxation (3 atoms, 75 k-points, 3 steps): 16 s on 16 vCPUs (AMD EPYC)"}]}, "without_a_value": [{"methods": ["AM05 in VASP"], "why": "It gave no result. The electrons did not reach self-consistency."}], "notes_on_the_results": {"notes_on_several_methods": [{"methods": ["BLYP", "revPBE", "RPBE", "revTPSS", "B3LYP"], "note": "Its relaxation moved far from the starting structure, so its bonding may differ from the real crystal's."}, {"methods": ["BLYP", "revPBE", "RPBE", "revTPSS", "B3LYP"], "note": "Its layers, chains or molecules are all but unbound in this functional, so its volume probably depends on where the relaxation stopped."}]}}